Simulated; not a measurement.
{"formula": "Rh3PtB", "space_group": "C2/m", "property": "plasma frequency and Fermi velocity", "method": {"name": "r²SCAN", "program": "The DFT code and BoltzTraP2 26.3.1", "known_error": "In our tests on 28 metals, its plasma frequencies missed the measured ones by 13% in the median and were mostly too high, most of all in the magnets Fe and FeSn, at 1.7 and 2.6 times the measured."}, "notes": ["BoltzTraP2 interpolated the bands from 9741 irreducible k-points. The sums over the Fermi surface are at 300 K, without spin–orbit coupling. The plasma frequency is Drude's, unscreened. All electrons are taken to have one mean free path λ, which isn't calculated. Correlations that make electrons heavier are left out.", "These are the figures of the magnetic order that is given, and can change much with that order.", "The remaining notes are on the crystal's structure and ground state.", "The magnetic orders were compared without spin–orbit coupling, which is strong on Rh, and can change which is lowest.", "r²SCAN can give a metal moments that are too large, or that the real one lacks, and can choose the wrong order."], "structure": {"cell": {"a": 9.31, "b": 2.873, "c": 9.892, "beta": 101.01}, "sites": [["Rh", "4i", 0.1182, 0, 0.1729], ["Rh", "4i", 0.1187, 0, 0.7007], ["Rh", "4i", 0.3799, 0, 0.5658], ["Pt", "4i", 0.3735, 0, 0.0601], ["B", "4i", 0.2507, 0, 0.3638]], "relaxed_in": "r²SCAN", "starting_structure": "a calculated one from the Alexandria database"}, "values": {"plasma_frequency_eV": 5.16, "rms_fermi_velocity_1e5_m_per_s": 3.8, "resistivity_times_mean_free_path_1e-16_ohm_m2": 8.05, "lowest_plasma_frequency_eV": 4.59, "highest_plasma_frequency_eV": 5.84, "resistivity_times_mean_free_path_along_best_axis_1e-16_ohm_m2": 6.31, "resistivity_times_mean_free_path_along_worst_axis_1e-16_ohm_m2": 10.2, "spin_polarisation_of_current_percent": 5}, "ground_state": {"method": "r²SCAN", "program": "dft", "energy_above_hull_meV_per_atom": 79, "magnetic_order": "ferromagnetic"}, "notes_on_the_results": {"notes": ["The plasma frequency is 5.84 eV along b, 4.97 at 6° from [101] and 4.59 at 10° from [10−1], with a root mean square of 5.16.", "The resistivity times λ is 6.31 × 10⁻¹⁶ Ω m² along b, 8.63 at 3° from [101] and 10.2 at 7° from [10−1], with a harmonic mean of 8.05.", "The mean plasma frequency is 3.74 eV for the majority spin and 3.56 eV for the minority spin, which add in squares. In these sums the two spins have 0.35 and 0.56 states per eV and atom, with root-mean-square velocities of 4.43 and 3.34 × 10⁵ m/s. With one relaxation time, the current's spin polarisation is 5%, in favour of the majority spin."]}, "run_times": {"this_property": ["r²SCAN single point with band energies, 38 runs (10 atoms, 768 k-points, spin-polarised): from 25 s (bands at 464 k-points) to 1.9 min (bands at 320 k-points) on 16 vCPUs, summing to 40 min.", "BoltzTraP2, band interpolation and Boltzmann transport, 3 runs (10 atoms, 29 bands): from 12 s (157 irreducible k-points) to 18 s (1,202 irreducible k-points) on 4 vCPUs (Intel Xeon), summing to 44 s.", "BoltzTraP2, band interpolation and Boltzmann transport, 2 runs (10 atoms, 29 bands): 47 s (3,515 irreducible k-points) and 4.3 min (9,741 irreducible k-points) on 32 vCPUs.", "Together these used 14 vCPU-hours."]}}